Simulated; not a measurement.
{"property": "capture of carriers at a defect's level", "host": "β-Ga₂O₃", "formula": "Ga2O3", "space_group": "C2/m", "defect": "Mo on a site of Ga", "symbol": "Mo_Ga", "level": "(+3/+2)", "lies_on": "site 2 of Ga's 2 kinds (6 O at a mean 2.00 Å in the crystal)", "method": "Every value is calculated by DFT, and not measured, in our plane-wave PAW DFT code. Each is under its method's name: the screened hybrid HSE06; DD-r²SCAN, which is r²SCAN with a share of 1/ε∞ = 0.265 of unscreened exact exchange; the middle-range hybrid HISS; or plain r²SCAN, whose gap is too narrow. The cell has 170 sites, on r²SCAN's lattice, with one mean-value k-point and smooth cutoffs centred on 510 eV (HSE06 and HISS) and 540 eV (DD-r²SCAN and r²SCAN). Each charge's start came from a search of many sites, shapes and spins in r²SCAN and HSE06, on an earlier build. HSE06 relaxed those starts. To find two states that a downhill path joins, one charge's structure is then given the other charge and relaxed. Each method relaxed both states at those spins, and followed each along the line through the minima, with closed shells kept unpolarised. Lower electronic states were searched for at both minima's structures, and not at the other points. The points take a looser SCF tolerance than the default, which moved a test's energy by under 0.2 meV. Where the carrier leaves its orbital on the defect, the difference of the two curves is extended as a straight line. Levels have Kumagai and Oba's correction (Phys. Rev. B 89, 195205), and count from that method's own band edges. The ions beyond the cell are added, as a second vibration that a point charge displaces, to the relaxation energies, Huang–Rhys factors, light, barriers and cross-sections. Cross-sections follow Alkauskas, Yan and Van de Walle (Phys. Rev. B 90, 075202), on each method's anharmonic curves. All take HSE06's electron–phonon coupling with the bands within 26 meV of the edge, uncorrected for the cell's charge, and a point charge's Sommerfeld factor at HSE06's harmonic mean mass. That analysis is by our own code. There is no spin–orbit coupling, dispersion term, vibrational entropy or narrowing of the gap by vibrations.", "lab_check": {"result": "This kind missed most of the marks that were set before it was compared with measurements. Only its levels passed. The figures are HSE06's, mostly for Si, Ge and GaN, and no gate oxide or silicon nitride was checked.", "levels": "Passed in HSE06 and DD-r²SCAN, and missed in the other two. 55 of 57 were found, and missed by 0.13 eV on average (10% of the gap), and by up to 0.67. DD-r²SCAN's missed by 0.13, HISS's by 0.18 and r²SCAN's by 0.28. Differences within a host missed by 0.14 eV, which is 90% of their mean size, though those over 0.2 eV had the right sign in 93% of pairs. The only three in oxides (Ga₂O₃ and ZnO) were all about 0.4 eV too shallow (34 to 71% of their depth). HSE06's gaps of GaN and AlN are 8% too narrow, and the other hybrids' 5 to 16% too wide. Oxides' gaps may be further off.", "relaxation_energies": "Missed. 20 were too large by 0.17 eV on average (53% of the measured mean), as an offset and not a factor, and the other hybrids' were larger still. In GaN about 0.07 eV of that comes from how the measured ones are defined. Changes within a host were good to 28%, and those over 0.1 eV had the right sign in 96% of pairs. Ten phonon energies were 37% too low, largely as they leave out the ions beyond the cell.", "light": "Missed. All 16 energies were too low, by 0.45 eV on average (17%; DD-r²SCAN's missed by 12% and HISS's by 11%) and by up to 1.3 in ZnO, though changes over 0.2 eV within a host all had the right sign. Ten widths in GaN were within 11% on average, but their order was unreliable.", "cross_sections": "Missed badly. 30 of 44 got a value. The 16 that release under three times their relaxation energy were off by a median factor of 10, and by up to 10⁵. The other 14 were off by a median factor of about 6,000, and by up to 10¹⁰ or more, nearly all too low, as were all 7 at attractive centres.", "barriers": "Missed. The cross-sections' own had a value for only 11, which missed by 0.02 eV on average, or as much as their size. Of the 16 classical barriers on the curves, 8 were under 0.1 eV, and the rest were 0.12 to 2.3 eV. So a high barrier or a small cross-section here doesn't show that the real capture is slow."}, "known_error": "A random sample, of 69 levels of 25 defects, was repeated in HSE06 in a cell about twice as large, at one k-point. In gaps over 2 eV the levels moved by 0.3% of the gap on average, the relaxation energies by 1.5% of their mean and the barriers by 5% of theirs. In narrower gaps those were 1.3%, 7% and 27%, the last mostly in a few cases. Cross-sections typically moved under twofold, but at worst by over 10⁵ (in Ge). By the later, fuller set of those repeats, about one in nine distances between the minima, and one in seven Huang–Rhys factors, moved by 10% or more. Searching 26 crossings in all coordinates changed their barriers by about 20% of their mean, and lowered 5 by over 0.1 eV. In a small cell, VASP's HSE06 repeated 172 sums of the two relaxation energies to 0.3% of their mean in the wider gaps, and to 0.5% in the narrower. In one more it ended in another electronic state, and was 55% higher. A barrier that rests on an extended curve is rough. Searching 61 defects again, with three times the random moves, found a lower state at 7 of their 183 stable charges (4%).", "definitions": "Q is the mass-weighted distance along the straight line from the higher charge's minimum (x = 0) to the lower's (x = 1). A charge's relaxation energy is its energy at the other's structure above its own minimum. Its phonon energy is from the cell's curvature along Q about that minimum, and its Huang–Rhys factor counts the phonons in its relaxation. A barrier on the curves is the least classical energy at which the two states meet, with the carrier at its band's edge. Tunnelling or a crossing off the line can make a real activation energy far lower, and a repulsive centre's field adds to it. Marcus's is (released − λ)²/4λ, for the mean relaxation energy λ, where the two are within twofold. A capture is inverted if it releases more than the final charge's relaxation energy. Light's energies are vertical ones, between the level and that band's edge. They're given where they lie in the gap and both charges keep the carrier on the defect, and don't show that it glows. A width is at half height, for a Gaussian. It takes one vibration along the line for all those in the cell, and so is narrower than they would give wherever soft and stiff ones both take part. A cross-section is for direct capture by many phonons alone, into one final structure, and is the coefficient over √(3kT/m), with the density-of-states mass. It leaves out capture through excited or hydrogen-like states, other vibrations, Auger capture and light, so a real one can be far larger. The carrier is taken to be in its band, though many oxides trap holes by themselves. A host's atom between the sites, with an empty site beside it, has sometimes just swung aside by about 1 Å, with its bonds whole. A small v is a vacancy.", "notes_with_values_in_HSE06_unless_they_name_another_method": ["In this host HSE06 traps a hole with no defect, about 0.24 eV from its band's edge. So a defect binds one only by as much as its level is deeper than that.", "Some of these results are doubtful; see the notes after them."], "band_gap_eV": {"HSE06": 4.21, "DD-r²SCAN": 5.54, "HISS": 5.39, "r²SCAN": 3.02}, "level_above_valence_band_eV": {"HSE06": 1.14, "DD-r²SCAN": 1.61, "HISS": 1.44, "r²SCAN": 0.51}, "distance_between_the_minima_u½Å": {"HSE06": 2.6, "DD-r²SCAN": 2.75, "HISS": 2.88, "r²SCAN": 2.15}, "longest_move_of_an_atom_Å": {"HSE06": 0.13, "DD-r²SCAN": 0.14, "HISS": 0.15, "r²SCAN": 0.11}, "part_of_each_relaxation_energy_from_ions_beyond_the_cell_eV": 0.3, "states": [{"charge": 3, "net_spin_μB": 0, "structure_in_HSE06": "One Mo lies on a 6-fold site of Ga, with 6 O at 1.79 to 2.09 Å.", "relaxation_energy_eV": {"HSE06": 1.06, "DD-r²SCAN": 1.14, "HISS": 1.19, "r²SCAN": 0.91}, "phonon_energy_meV": {"HSE06": 32, "DD-r²SCAN": 32, "HISS": 32, "r²SCAN": 34}, "Huang_Rhys_factor": {"HSE06": 28.0, "DD-r²SCAN": 30.0, "HISS": 32.0, "r²SCAN": 22.0}}, {"charge": 2, "net_spin_μB": 1, "structure_in_HSE06": "One Mo lies on a 6-fold site of Ga, with 6 O at 1.91 to 2.09 Å.", "relaxation_energy_eV": {"HSE06": 1.13, "DD-r²SCAN": 1.21, "HISS": 1.27, "r²SCAN": 0.98}, "phonon_energy_meV": {"HSE06": 33, "DD-r²SCAN": 32, "HISS": 32, "r²SCAN": 36}, "Huang_Rhys_factor": {"HSE06": 29.0, "DD-r²SCAN": 32.0, "HISS": 34.0, "r²SCAN": 23.0}}], "electron_capture": {"reaction": "Mo_Ga(+3) + e⁻ → Mo_Ga(+2)", "centre": "attractive", "energy_released_eV": {"HSE06": 3.07, "DD-r²SCAN": 3.93, "HISS": 3.95, "r²SCAN": 2.51}, "barrier_rests_on_an_extended_curve_in": "HSE06, DD-r²SCAN and HISS", "Marcus's_barrier_eV": {"HSE06": 0.89, "DD-r²SCAN": 1.62, "HISS": 1.49, "r²SCAN": 0.64}, "emitted_light_eV": {"HSE06": 1.94, "DD-r²SCAN": 2.72, "HISS": 2.68, "r²SCAN": 1.52}, "its_width_at_0_K_eV": {"HSE06": 0.53, "DD-r²SCAN": 0.54, "HISS": 0.55, "r²SCAN": 0.52}, "absorbed_light_that_frees_the_carrier_eV": {"HSE06": 4.13, "DD-r²SCAN": 5.07, "HISS": 5.15}, "doubts_on_the_cross_section": "With the coupling at Mo_Ga(+3) instead, HSE06 gives under 1e-24 cm². An attractive centre often captures much faster through its hydrogen-like states.", "direct_multiphonon_cross_section_at_300_K_cm²": {"HSE06": 7.5e-23, "DD-r²SCAN": "under 1e-24", "HISS": "under 1e-24", "r²SCAN": 2.3e-20}, "in_HSE06": {"coupling_eV_per_u½Å": 0.0079, "coupling_taken_at": "Mo_Ga(+2)", "Sommerfeld_factor_at_300_K": 23.0, "coefficient_at_300_K_cm³_per_s": 1.7e-15, "cross_section_cm²": {"150 K": 5.5e-24, "450 K": 1.2e-21}, "its_activation_energy_near_300_K_eV": 0.15}}, "hole_capture": {"reaction": "Mo_Ga(+2) + h⁺ → Mo_Ga(+3)", "centre": "repulsive", "energy_released_eV": {"HSE06": 1.14, "DD-r²SCAN": 1.61, "HISS": 1.44, "r²SCAN": 0.51}, "barrier_on_the_curves_eV": {"HSE06": 0.0, "DD-r²SCAN": 0.06, "HISS": 0.01, "r²SCAN": 0.05}, "Marcus's_barrier_eV": {"HSE06": 0.0, "DD-r²SCAN": 0.04, "HISS": 0.01, "r²SCAN": 0.05}, "emitted_light_eV": {"HSE06": 0.08, "DD-r²SCAN": 0.47, "HISS": 0.25}, "absorbed_light_that_frees_the_carrier_eV": {"HSE06": 2.27, "DD-r²SCAN": 2.82, "HISS": 2.71, "r²SCAN": 1.5}, "doubts_on_the_cross_section": "The coupling along the line is very weak, as it is where symmetry forbids it, so other vibrations, or a band just past the edge, may carry the capture. A point charge overstates the repulsion of so heavy or weakly screened a carrier.", "direct_multiphonon_cross_section_at_300_K_cm²": {"HSE06": "under 1e-24", "DD-r²SCAN": "under 1e-24", "HISS": "under 1e-24", "r²SCAN": "under 1e-24"}, "in_HSE06": {"coupling_eV_per_u½Å": 0.0003, "coupling_taken_at": "Mo_Ga(+3)", "Sommerfeld_factor_at_300_K": 2.8e-09}}, "agreement_between_methods": {"the_level_lies": {"in the gap's lower half": "HSE06, DD-r²SCAN, HISS and r²SCAN"}, "the_lower_barrier_on_the_curves_is": {"the hole's": "HSE06, DD-r²SCAN, HISS and r²SCAN"}, "the_electron's_capture_is": {"inverted": "HSE06, DD-r²SCAN, HISS and r²SCAN"}, "the_hole's_capture_is": {"inverted": "HSE06, DD-r²SCAN and HISS", "not inverted": "r²SCAN"}, "range_of_λ_among_the_hybrids_as_percent_of_its_mean": 12}, "atoms_in_HSE06": {"orbital_that_takes_the_carrier": "By Löwdin's projections at x = 0.5 and one k-point, which can make like atoms differ, it has 68% on Mo1 (mostly d), 7% on O2 (mostly p) and 7% on O1 (mostly p), and 1% on the half of the atoms that is furthest from the defect.", "bonds_and_near_distances_that_change_most_Å_from_+3_to_+2": ["O1–Ga1 2.287 → 2.065", "Ga2–O2 2.281 → 2.067", "O1–Mo1 1.787 → 1.906", "O2–Mo1 1.791 → 1.905", "O7–Ga4 2.256 → 2.156", "Ga1–O5 2.192 → 2.109"], "columns": "atom | place at x = 0, in Å from the defect's middle | move to x = 1, in Å | moments at x = 0 and 1, in μB | Bader charges likewise", "nearest_atoms": ["Mo1 | 0.00 0.00 0.00 | -0.04 0.01 0.08 | 0.00 0.81 | 2.99 2.73", "O1 | 0.23 -1.37 -1.12 | -0.01 -0.12 0.05 | 0.00 0.04 | -1.09 -1.21", "O2 | 0.22 1.38 -1.11 | 0.00 0.12 0.04 | 0.00 0.04 | -1.09 -1.21", "O3 | 1.79 0.01 0.63 | 0.00 -0.01 0.04 | 0.00 -0.01 | -1.23 -1.27", "O4 | -1.91 0.01 -0.20 | -0.02 0.00 0.01 | 0.00 -0.01 | -1.22 -1.24", "O5 | -0.23 -1.42 1.48 | 0.00 -0.09 0.01 | 0.00 0.03 | -1.31 -1.32", "O6 | -0.24 1.46 1.48 | 0.00 0.07 0.01 | 0.00 0.02 | -1.31 -1.32", "Ga1 | -0.08 -3.20 0.21 | 0.01 0.07 -0.07 | 0.00 0.01 | 2.04 2.05", "Ga2 | -0.10 3.20 0.23 | 0.02 -0.06 -0.08 | 0.00 0.01 | 2.04 2.05", "Ga3 | -0.22 -1.52 -3.04 | 0.04 0.00 0.11 | 0.00 0.01 | 1.99 1.99", "O7 | 1.76 -2.95 0.76 | 0.04 -0.05 0.03 | 0.00 0.00 | -1.33 -1.34", "Ga4 | 1.66 -4.62 2.26 | 0.01 0.03 -0.04 | 0.00 0.00 | 2.05 2.05"]}, "curves_in_HSE06": {"columns": "x | Q in u½Å | the cell's energy in eV above its own minimum, of Mo_Ga(+3) | of Mo_Ga(+2). Brackets mark a point that the curve leaves out, as one charge's electrons are changing their state there or before it, and a dash one that wasn't obtained.", "points": ["-1.64 | -4.25 | 2.626 | –", "-1.24 | -3.21 | 1.421 | –", "-0.83 | -2.17 | 0.618 | (2.814)", "-0.42 | -1.09 | 0.151 | 1.682", "0.00 | 0.00 | 0.000 | 0.833", "0.25 | 0.65 | 0.050 | 0.470", "0.50 | 1.30 | 0.195 | 0.210", "0.75 | 1.95 | 0.433 | 0.053", "1.00 | 2.60 | 0.761 | 0.000", "1.41 | 3.65 | 1.492 | 0.148", "1.81 | 4.71 | 2.487 | 0.620", "2.20 | 5.72 | 3.700 | 1.431", "2.58 | 6.69 | (5.122) | 2.644"]}, "host_crystal": {"primitive_cell_Å": ["0.0000 3.0398 0.0000", "-1.3888 0.0000 5.6410", "6.1283 -1.5199 0.0022"], "supercell_matrix": [[-2, -2, -1], [-4, 1, 0], [1, -1, -2]], "nearest_image_Å": 12.6, "means_over_directions_in_r²SCAN": {"optical_permittivity": 3.78, "static_permittivity": 11.0, "mean_longitudinal_optical_phonon_meV": 80}, "masses_of_one_band_and_valley_in_HSE06": {"electron": {"density_of_states": 0.27, "harmonic_mean": 0.27}, "hole": {"density_of_states": 3.7, "harmonic_mean": 3.6}}}, "notes_on_the_results": {"notes_with_values_in_HSE06_unless_they_name_another_method": ["This Mo_Ga(+3) lies 0.22 eV above the lowest that was found at that charge, which lies on site 1 of Ga's 2 kinds (4 O at a mean 1.84 Å in the crystal). The level between the two charges' lowest states, which needs a change of site, is at 1.36 eV from the valence band's edge."]}, "run_times": ["HSE06 relaxation and search for lower electronic states in our DFT code, 3 runs (170 atoms): 263 to 689 s each on 32 vCPUs (AMD EPYC).", "HSE06 relaxation and search for lower electronic states in our DFT code (170 atoms): 23 s on one H100.", "HSE06 in our DFT code: both charges' relaxations, the points of both curves, and the searches for lower electronic states (170 atoms): 227 s on one H100.", "HSE06 relaxation of the perfect supercell, and band edges in the primitive cell, in our DFT code (170 atoms): 19 s on one H200.", "HSE06 electron–phonon couplings with the band edges in our DFT code (170 atoms): 186 s on one H100.", "DD-r²SCAN in our DFT code: both charges' relaxations, the points of both curves, and the searches for lower electronic states (170 atoms): 284 s on one H100.", "DD-r²SCAN relaxation of the perfect supercell, and band edges in the primitive cell, in our DFT code (170 atoms): 17 s on one H200.", "HISS in our DFT code: both charges' relaxations, the points of both curves, and the searches for lower electronic states (170 atoms): 288 s on one H100.", "HISS relaxation of the perfect supercell, and band edges in the primitive cell, in our DFT code (170 atoms): 51 s on one H200.", "r²SCAN in our DFT code: both charges' relaxations, the points of both curves, and the searches for lower electronic states (170 atoms): 994 s on 32 vCPUs (AMD EPYC).", "r²SCAN relaxation of the perfect supercell, and band edges in the primitive cell, in our DFT code (170 atoms): 20 s on 32 vCPUs (AMD EPYC)."]}